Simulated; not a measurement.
{"formula": "Hf5Zr", "space_group": "P-62m", "property": "Bader charges", "method": {"name": "r²SCAN, with Bader's analysis of the density", "program": "our DFT code", "known_error": "In our tests on over 100 crystals, our DFT code's and VASP's mean charges of an element differed by 0.01 e in the median, and by about 0.3 e at most, in perchlorates, where our DFT code's match a calculation with all the electrons."}, "notes": ["Sites are numbered by element in the order of the structure's list, and are given only where an element's atoms differ by 0.05 e or more.", "A Bader charge is not an oxidation state: in a salt it's usually smaller, and in an alloy it also counts how the atoms share the space.", "Our own script averages the atoms' charges, and gives any maximum of the density on a bond between two like atoms of a non-metal or metalloid to those atoms.", "Electrons between the atoms, as in an electride, count as an atom's unless the density has a maximum there.", "The values leave out spin–orbit coupling."], "values": {"mean_charges_e": {"Hf": -0.09, "Zr": 0.5}, "charges_of_unlike_sites_e": {"Hf1": -0.14, "Hf2": -0.06}, "mean_basin_volumes_Å3": {"Hf": 23.1, "Zr": 19.7}, "electrons_outside_the_atoms_per_formula_unit": 0.03}, "structure": {"cell": {"a": 5.555, "c": 5.064}, "sites": [["Hf", "2c", "1/3", "2/3", 0], ["Hf", "3g", 0.3365, 0, 0.5], ["Zr", "1a", 0, 0, 0]], "relaxed_in": "r²SCAN", "starting_structure": "a calculated one from the Open Quantum Materials Database"}, "ground_state": {"method": "r²SCAN", "program": "our DFT code", "energy_above_hull_meV_per_atom": 12, "magnetic_order": "none"}, "notes_on_the_results": {"notes": ["The density has maxima away from the nuclei, whose 0.03 electrons per formula unit belong to no atom."]}, "run_times": {"this_property": ["Our DFT code, r²SCAN single point with Bader charges (6 atoms, 810 k-points): 49 s on 4 vCPUs (AMD EPYC)."]}}